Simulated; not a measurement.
{"formula": "AuSbF6", "space_group": "Fm-3m", "property": "effective masses", "method": {"name": "r²SCAN without spin–orbit coupling or phonons, as the bare bands' conductivity masses, averaged over each edge's carriers at 300 K", "program": "The DFT code and BoltzTraP2 26.3.1"}, "notes": ["The distance to the next band is the least at one k-point, among the states within 0.1 eV of the edge.", "Spin–orbit coupling on its heavy atoms can change the masses markedly.", "The remaining notes are on the crystal's structure and ground state.", "With spin–orbit coupling a gap in r²SCAN is usually too narrow, so it needn't be nearer the real one than the gap without."], "caution": "Some of these results are doubtful; see the notes after them.", "values": {"electron_mass_mₑ": 0.51, "electron_density_of_states_mass_mₑ": 0.51, "effective_density_of_conduction_states_at_300_K_per_cm3": 9.1e+18, "conduction_bottom_at": "Γ", "distance_to_the_next_conduction_band_eV": 4.69, "hole_mass_mₑ": 3.0, "hole_density_of_states_mass_mₑ": 13, "effective_density_of_valence_states_at_300_K_per_cm3": 1.2e+21, "valence_top_at": "X", "distance_to_the_next_valence_band_eV": 0.0}, "structure": {"cell": {"a": 8.735}, "sites": [["Au", "4a", 0, 0, 0], ["Sb", "4b", 0.5, 0.5, 0.5], ["F", "24e", 0.2821, 0, 0]], "relaxed_in": "r²SCAN", "starting_structure": "a calculated one from the Alexandria database"}, "ground_state": {"method": "r²SCAN", "program": "dft", "energy_above_hull_meV_per_atom": 83, "magnetic_order": "none"}, "notes_on_the_results": {"notes": ["The valence band comes within 0.02 eV of its top at Γ too.", "The gap of these bands, 0.79 eV, is well under HSE06's with spin–orbit coupling, 1.70, so their edges may be other states than the real ones, or have other shapes.", "The remaining notes are on the crystal's structure and ground state.", "In our tests on compounds of Rh, Ir, Pd, Pt or Au with oxygen or a halogen, so narrow a gap in r²SCAN was typically 45 to 65% narrower than HSE06's, which may itself be too wide."], "on_the_method": {"known_error": "These bands' gap is far from HSE06's, which our tests don't cover, and a light band's mass can then be off by a factor of two or more."}}, "run_times": {"this_property": ["r²SCAN single point with band energies, 3 runs (8 atoms, 5×5×5 k-mesh): from 7 s (bands at 20 k-points) to 18 s (bands at 121 k-points) on 4 vCPUs (AMD EPYC), summing to 41 s.", "r²SCAN single point with band energies, 2 runs (8 atoms, 5×5×5 k-mesh, bands at 320 k-points): 6 to 12 s each on 16 vCPUs (AMD EPYC).", "BoltzTraP2, band interpolation and Boltzmann transport (8 atoms, 3 bands, 224 irreducible k-points): 6 s on 4 vCPUs (Intel Xeon).", "Together these used 7.9 vCPU-minutes."]}}